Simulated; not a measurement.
{"formula": "Bi2Pt2O7", "space_group": "Fd-3m", "property": "point defect", "of": {"defect": "interstitial Pt"}, "method": {"name": "r²SCAN supercell at one k-point, searched from several starting structures in PBEsol, corrected for its size, and set against HSE06's band edges", "program": "VASP 6.6.1, with our DFT code for the band edges and the permittivity, and pydefect 0.10.1 for the correction"}, "notes": ["Each charge's spin was chosen at a k-point that splits degenerate levels, and in PBEsol unless another came close there, so a higher one may be the true one. Only its likeliest places were calculated, so a lower one may have been missed. Only the nearest neighbours are listed, so longer bonds may be left out.", "The remaining notes are on the crystal's structure and ground state.", "The ground state's two gaps alone don't show whether spin–orbit coupling has inverted the bands.", "With spin–orbit coupling a gap in r²SCAN is usually too narrow, unless the bands are inverted, so it needn't be nearer the real one than the gap without."], "caution": "Some of these results are doubtful; see the notes after them.", "values": {"host_band_gap_eV": 2.09, "stable_charges": null, "transition_levels": [{"charges": "+2/+1", "above_valence_band_eV": null, "below_conduction_band_eV": null}, {"charges": "+1/0", "above_valence_band_eV": null, "below_conduction_band_eV": null}, {"charges": "0/-3", "above_valence_band_eV": null, "below_conduction_band_eV": null}], "formation_energy_with_fermi_level_at_valence_band_top_eV": {"+4": 4.79, "+2": 3.81, "+1": null, "0": null, "-1": 7.39, "-2": 8.6, "-3": 10.07}, "formation_energy_with_fermi_level_in_mid_gap_eV": null, "growth_for_these_energies": {"chemical_potentials_from_elements_at_0_K_eV": {"Pt": -0.06}, "in_equilibrium_with": ["the phases into which the crystal would decompose, in its place", "solid Bi₂O₃ from the Materials Project", "solid BiPt₂O₄ from our own calculations", "solid Bi₃Pt₃O₁₁ from the Materials Project"]}, "unpaired_electrons": {"+2": 0, "+1": 1, "0": 0, "-3": 1}, "capture_of_a_carrier": {"charge_before": -3, "captures": "hole", "zero_phonon_line_eV": 1.47, "relaxation_energy_eV": 0.64, "mean_phonon_energy_meV": 20, "huang_rhys_factor": 31.8, "classical_barrier_to_nonradiative_capture_eV": 0.27, "emission_peak_if_radiative_eV": 0.83, "emission_width_at_300_K_eV": 0.44}}, "structure": {"origin_choice": 2, "cell": {"a": 10.423}, "sites": [["Bi", "16c", 0, 0, 0], ["Pt", "16d", 0.5, 0.5, 0.5], ["O", "8a", 0.125, 0.125, 0.125], ["O", "48f", 0.4183, 0.125, 0.125]], "relaxed_in": "r²SCAN", "starting_structure": "a calculated one from the Materials Project"}, "ground_state": {"method": "r²SCAN", "program": "our DFT code", "energy_above_hull_meV_per_atom": 11, "magnetic_order": "none"}, "notes_on_the_results": {"notes": ["Charges from +4 to −4 were calculated, in a supercell of 88 atoms whose images lie 10.4 Å apart. There, at one mean-value k-point, away from Γ, VASP relaxed 27 defect structures with PBEsol, and then, with r²SCAN, the best at each charge that the defect held. A relaxation stops, often at its first step in the second functional, once it is predicted to gain under 4 meV more in the first or 8 meV in the second, and that gain is counted. One that runs out of steps may have up to 50 meV left. The size correction (after Kumagai and Oba) uses a static permittivity of 34.", "Aligned by the mean electrostatic potential, HSE06's valence-band top lies 0.71 eV below r²SCAN's, and its conduction-band bottom 0.39 eV above r²SCAN's, whose gap is 0.99 eV with the supercell's settings. These values leave out spin–orbit coupling, which narrows the ground state's gap by 0.25 eV. Unless it is said below, a deep level stays put while those edges move, so its depth changes by that edge's shift.", "At a charge of +1 the electron has a wide orbital made of the band's own states, so that electron's energy is counted from the conduction-band bottom, and moves with it from r²SCAN to HSE06. It isn't clear whether one of its orbitals shifts with a band edge from r²SCAN to HSE06, which leaves its donor level, its acceptor level, its formation energy and its level (+2/+1) unsettled.", "At a charge of +2, it has 4 O at 2.05 to 2.14 Å. At a charge of +1, with one unpaired electron and 50% of the atoms' spin on three Pt, it has 4 O at 1.98 to 2.09 Å, and one Bi atom has moved 1.3 Å away from it. At a charge of −3, with one unpaired electron and 54% of the atoms' spin on one Pt, it has 3 O at 2.07 to 2.53 Å and 2 Pt at 2.46 Å, and 2 O atoms have moved 0.8 Å off their sites.", "At a charge of 0 it or the atoms near it can rearrange, but the best such structure that was found misses being stable by 0.38 eV where it comes nearest: it has 7 O at 2.15 to 2.58 Å.", "By these energies the crystal can't form from O₂ at 1000 K and 1 bar (−1.10 eV for O), so, of the growths that its competing phases allow, the one that needs the least of that gas is taken, whether or not it is the best. These energies put the crystal 11 meV per atom above its competing phases of other formulas, which is within the functional's error, so it is taken as level with them, which narrows the chemical potentials' range or fixes them.", "At a charge of −3 the defect can capture a hole from the valence-band top, which frees 1.47 eV. The atoms then move, by 3.9 amu^½ Å in mass-weighted distance, and give 0.64 eV to phonons, so the emission peaks at 0.83 eV. Of that relaxation, 0.12 eV is the correction for the cell's size, mostly for the ions' polarisation beyond it. The motion and its forces are only those within the cell. By the forces that set off that motion, the phonons' mean energy is 20 meV, and so the Huang–Rhys factor is 32. That makes the band 0.27 eV wide at half its height in the cold, and 0.44 eV at 300 K. The two states' parabolas cross 0.27 eV up, which is the classical barrier to capture without light. Any error in HSE06's gap passes into these energies. This capture is at the level (−2/−3), 1.47 eV above the valence-band top and 0.62 eV below the conduction-band bottom. That isn't among the levels above, since the state at a charge of −2 misses being stable by 0.01 eV where it comes nearest. In that state, it has 3 O at 2.07 to 2.50 Å and 2 Pt at 2.45 Å. Stiff modes rule the phonons' mean energy, so the Huang–Rhys factor is a lower bound. This isn't the light of a transition within Pt's own d or f shells, which wasn't calculated. In our tests in GaN, this method's emission peaks were 0.15 to 0.9 eV too low.", "Where Pt has a partly filled d or f shell, its levels are less sure, since r²SCAN misplaces such a shell. This method has missed carriers that trap themselves on low-spin Co in its oxides, so it may miss one on Pt here, and a level near a band edge may in truth be deeper. Not every starting structure settled in the search for a distortion that traps an electron at a charge of +2, so a lower state at a charge of +1 may have been missed.", "These further numbers aren't settled. At a charge of +1 the search for a trapped electron found one that is bound by 0.83 eV, but its level reached the gap's other edge, where this method can't follow it. The distortion that traps the electron costs 0.35 eV, so that its light would peak at 0.91 eV.", "The closed shell at a charge of 0 came out unstable beside a stable open one, from whose structure it wasn't started. So a lower form or spin of it may have been missed, and its energy and levels aren't settled. That charge may be the lowest in mid-gap, so the energy there isn't settled.", "These numbers aren't settled, and are only for information. The charges that came out stable are +2, +1 and −3. With the Fermi level at the valence-band top, the formation energy came out at 4.12 eV at a charge of +1 and 5.99 eV at 0. Counted from the valence-band top, the runs put the level (+2/+1) at 0.31 eV and the level (+1/−3) at 1.49 eV. In mid-gap the formation energy came out at 5.17 eV.", "With the Fermi level at the valence-band top, the formation energy is 5.69 eV at a charge of +3 and 13.90 eV at −4. By these runs those charges are never stable, and in a larger cell the defect may not keep them.", "The remaining notes are on the crystal's structure and ground state.", "In our tests on compounds of Rh, Ir, Pd, Pt or Au with oxygen or a halogen, so narrow a gap in r²SCAN was typically 45 to 65% narrower than HSE06's, which may itself be too wide."], "on_the_method": {"known_error": "This sort of defect wasn't checked systematically, but donors' levels deeper than 0.1 eV were 0.4 eV from measured ones on average, and anion vacancies' 0.6 eV; formation energies were 0.5 eV off for Schottky and Frenkel pairs, nearly all in halides, and a like calculation of neutral oxygen vacancies was 0.8 eV off."}}, "run_times": {"this_property": ["Our DFT code, HSE06 single point (22 atoms, 4×4×4 k-mesh): 23 s on 16 vCPUs (AMD EPYC).", "Our DFT code, r²SCAN single point with band energies (22 atoms, 4×4×4 k-mesh, bands at 4 k-points): 14 s on 4 vCPUs (Intel Xeon).", "Our DFT code, r²SCAN DFPT Γ-point phonons, permittivity and Born charges with their ground state (22 atoms, 5×5×5 k-mesh, further k-points of its own for the field's response): 86 s on 16 vCPUs (AMD EPYC).", "Our DFT code, r²SCAN DFPT Γ-point phonons with their ground state (22 atoms, 7×7×7 k-mesh): 2.9 min on 16 vCPUs (AMD EPYC).", "pydefect, finite-size charge corrections, 46 runs: 1 to 6 s each on 4 vCPUs (AMD EPYC), summing to 2.0 min.", "Its runs, timed or not, include those on the perfect crystal, and any on an element, but not those behind its hull of competing phases."]}}